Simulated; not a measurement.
{"formula": "AgMgNiF6", "space_group": "C2/c", "property": "surface energy and band edges", "of": {"face": "(0 1 0)", "termination": "Mg, with 2 F at 0.14 Å and NiF2 at 1.47 Å beneath it as cut"}, "method": {"name": "r²SCAN+U (U = 2.4 eV on Ni) on a slab, with HSE06 for the band edges that are marked so", "program": "dft", "known_error": "Magnets with a gap are untested, and on ten faces of other crystals ionisation energies were on average 0.8 eV too low in r²SCAN and 0.4 eV off in HSE06, and up to 1.7 and 1.1 too low. No slab in those tests had a U."}, "notes": ["The slab was started in the crystal's magnetic order, and no other was tried at the face.", "The moments are sizes, for each element's outermost atoms, however deep those lie. Each is within a sphere whose radius is about 0.4 of its atom's shortest bond, so a change in that bond at the face changes the value by that alone.", "The cut isn't flat, but goes round some atoms.", "The cut breaks 8.2 Ag–F (2.48 Å) and 8.2 Mg–F (2.01 Å) bonds per nm², for the two new faces together.", "With a U, the d or f electrons at a face may have several states, and no other was sought.", "The slab is bare and stoichiometric. A learned potential (PET-OMat) chose its cut and starting positions, from which r²SCAN+U relaxed it, with its middle held. A reconstruction may have been missed.", "The remaining notes are on the crystal's structure and ground state.", "r²SCAN+U can choose the wrong magnetic order, or give one to a crystal that really has none."], "caution": "The crystal's structure or ground state is in some doubt; see the notes after the results.", "structure": {"cell": {"a": 5.15, "b": 9.064, "c": 9.491, "beta": 92.06}, "sites": [["Ag", "4a", 0, 0, 0], ["Mg", "4e", 0, 0.3154, 0.25], ["Ni", "4e", 0, 0.6491, 0.25], ["F", "8f", 0.1566, 0.4826, 0.3625], ["F", "8f", 0.1797, 0.1557, 0.366], ["F", "8f", 0.1903, 0.1999, 0.8585]], "relaxed_in": "r²SCAN+U (U = 2.4 eV on Ni)", "starting_structure": "a calculated one from the Alexandria database", "slab": {"atoms": 108, "thickness_A": 27.2, "surface_cell": {"a": 5.15, "b": 9.49, "gamma": 87.9}}}, "values": {"surface_energy_J_per_m2": 0.65, "ionisation_energy_eV": 6.85, "electron_affinity_eV": 6.33, "ionisation_energy_hse06_eV": 7.78, "electron_affinity_hse06_eV": 5.74, "gap_at_face_eV": 0.52, "tensile_surface_stress_averaged_over_directions_N_per_m": -0.2, "outer_atoms_move_out_from_slab_middle_A": {"Mg": -0.26}, "moment_within_spheres_of_topmost_atoms_μB": {"Ni": 1.72, "Ag": 0.54}, "their_moment_within_spheres_in_the_crystal_μB": {"Ni": 1.69, "Ag": 0.58}}, "ground_state": {"method": "r²SCAN+U", "program": "dft", "energy_above_hull_meV_per_atom": 45, "magnetic_order": "ferrimagnetic", "kind_of_order_is_decided_in_this_method": false}, "notes_on_the_results": {"notes": ["The remaining notes are on the crystal's structure and ground state.", "The crystal's relaxation began in space group P-31c with 18 atoms in the primitive cell, and didn't keep that symmetry.", "The magnetic order is undecided, since the lowest states are too close to rank with confidence.", "The gap depends on the order: in r²SCAN+U and on the same k-points, another state, with opposed spins and no net moment, has a gap that is 0.16 eV wider.", "The crystal has moments on Ag, which has no U, and in our tests on such compounds the gap in r²SCAN+U was typically a third of HSE06's."]}, "run_times": {"this_property": ["The learned potential PET-OMat, first guess at the structure, which DFT may not use (36 atoms): 10 s on 4 vCPUs (AMD EPYC).", "The learned potential PET-OMat, screening and relaxations of candidate slabs, 4 runs: from 2.1 min (at most 96 atoms, 1 face) to 9.7 min (at most 200 atoms, 11 faces) on 16 vCPUs, summing to 17 min.", "r²SCAN+U relaxation in a fixed cell, 8 runs (spin-polarised, cell with vacuum): from 1.9 min (108 atoms, 15 k-points, 3 steps) to 14 min (108 atoms, 15 k-points, 5 steps) on 16 vCPUs, summing to 42 min.", "r²SCAN+U single point, 16 runs (spin-polarised): from 31 s (36 atoms, 72 k-points) to 10 min (108 atoms, 24 k-points, cell with vacuum) on 16 vCPUs, summing to 50 min.", "r²SCAN+U single point with band energies, 5 runs (spin-polarised): from 6 s (18 atoms, 108 k-points, bands at 1 k-point) to 13 min (108 atoms, 24 k-points, bands at 22 k-points, cell with vacuum) on 16 vCPUs, summing to 32 min.", "r²SCAN+U single point with band energies (18 atoms, 32 k-points, bands at 1 k-point, spin-polarised): 19 s on 4 vCPUs (Intel Xeon).", "HSE06 single point with band energies (18 atoms, 32 k-points, bands at 3 k-points, spin-polarised): 63 s on 16 vCPUs (AMD EPYC).", "HSE06 single point, 4 runs (72 atoms, 8 k-points, spin-polarised, cell with vacuum): 9.7 to 17 min each on 16 vCPUs, summing to 59 min.", "Together these used 54 vCPU-hours.", "These runs were for 4 cuts of its faces together."]}}